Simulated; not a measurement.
{"formula": "LaZnIn", "space_group": "P6_3/mmc", "property": "a calculation that gave no result", "of": {"calculation": "magnetocrystalline anisotropy", "settings": {"functional": "r2SCAN", "self-consistent": false}}, "method": {"name": "magnetocrystalline anisotropy, for the crystal as relaxed in r²SCAN", "program": "dft"}, "notes": ["The remaining notes are on the crystal's structure and ground state.", "A real form can lie above another if it is made at high pressure or temperature. DFT can also misrank two forms, as r²SCAN puts rutile above anatase, and hcp Co above bcc."], "caution": "The crystal's structure or ground state is in some doubt; see the notes after the results.", "structure": {"cell": {"a": 4.744, "c": 8.02}, "sites": [["La", "2a", 0, 0, 0], ["Zn", "2c", "1/3", "2/3", 0.25], ["In", "2d", "1/3", "2/3", 0.75]], "relaxed_in": "r²SCAN", "starting_structure": "a calculated one from the Materials Project"}, "ground_state": {"method": "r²SCAN", "program": "dft", "energy_above_hull_meV_per_atom": 39, "magnetic_order": "ferromagnetic", "kind_of_order_is_decided_in_this_method": false}, "notes_on_the_results": {"notes": ["The anisotropy is not settled, since the spins' response to spin–orbit coupling could not be solved.", "The remaining notes are on the crystal's structure and ground state.", "The crystal lies 39 meV per atom above another structure of this formula, one from our own calculations in space group P6_3mc.", "DFT often gives a metal weak moments that the real one lacks, so this one's may not be real."]}, "run_times": {"this_calculation": ["r²SCAN single point with force-theorem magnetic anisotropy, stopped by an error (6 atoms, 320 k-points, spin-polarised): 23 s on 16 vCPUs (AMD EPYC)."]}}